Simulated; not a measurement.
{"series": "Selective deposition: each precursor on bare CoSi₂(111), ending in a Si–Co–Si trilayer", "what_changes": "the precursor", "about": "These values are gathered from the members' own records, and the series may have further members that aren't given here. A pair of members is compared in the methods that have both. The methods disagree on it if two put it in opposite orders, each by more than any stated margin, and it's otherwise too close to tell if one is within that margin. Signs are counted likewise. A percentage is null where the mean size is within the margin. Agreement between methods doesn't show that they're right.", "quantities": [{"quantity": "the whole molecule's adsorption energy, in eV", "methods_and_checks": ["Plane-wave PAW DFT on slabs in the DFT code. Learned potentials proposed the structures, r²SCAN+rVV10 converged them, and any other method is a single point on those. Energies have no zero-point terms. The fastest of the searched reactions is taken for each member, by transition-state theory at 250 °C and 10 Pa, so its sort can change along the series. No rate can exceed the gas's collisions with a site. A star marks what is bound to the surface, and an amorphous face is one small patch, whose sites may not be typical. A product can fall back until its by-product leaves, or until a further step uses it up, which is assumed to take a second. An H atom that splits off an arriving molecule on a metal is assumed not to return. This method's transition states missed our check against measurements: r²SCAN+rVV10 put 18 of 19, mostly of small molecules on silicon and metals, lower against the gas than experiments do, and was off by 0.38 eV on average (76% of their mean size, or 3.7 decades in a rate at 250 °C), and rev-vdW-DF2 by 0.30 eV (59%). A second check judged r²SCAN+rVV10's mean errors by pass marks that we fixed beforehand. Its measurements are mostly of small molecules, and its desorptions mostly of weakly bound ones, near 200 K. The 55 free-energy barriers to desorption from metals were 22% off, mostly too high, which passes, but is no better than guessing one value for all (rev-vdW-DF2 was 30% off, mostly too low, and misses). Without Au and Ag r²SCAN+rVV10's error is 32%, which would miss. The 31 on bare oxides and graphite were 18% off, which passes (rev-vdW-DF2 was 29% off, and misses). The 20 prefactors of desorption were 1.5 decades off, mostly too high, which only just passes, but is no better than guessing one value for all. The 16 free-energy barriers to a first reaction on metals were 26% off, mostly too low, which misses (rev-vdW-DF2 was 26% off, mostly too low, and misses). The 14 free-energy barriers to a layer's decomposition on metals were 51% off, mostly too high, which misses, and is no better than guessing one value for all (rev-vdW-DF2 was 50% off, and misses). The worst was four times too high, in a perfect layer that left its fragments no free site, and 3 more layers gave no value. The 10 chances that a precursor reacts at a collision were 4.2 decades off, too high in 8, which misses, and is no better than guessing one value for all (rev-vdW-DF2 was 4.0 decades off, too high in 8, and misses). About half of those references are our estimates from the dose that saturates a face, whereas the calculation is for its best site. The 12 chances that H₂ or CH₄ reacts at a collision with a metal were 1.6 decades off, too high in 12, which passes (rev-vdW-DF2 was 1.0 decades off, too high in 10, and passes). The 43 full layers' densities were 27% off, which misses. On metals the outcome was right for 42 of 43 molecules that react on heating, and 18 of 27 that leave whole, which misses. Another 5 of its slowest cases hadn't ended. No rate was checked for a precursor of Mo, Ru or Hf, on a native oxide, or for any precursor on a layer. These are calculated steps on ideal slabs, and no forecast of whether or where a film grows, even where the methods agree. A rule that we built on such steps called 22 of 50 published cases of selective deposition rightly (44%), where always saying “no selectivity” gets 25."], "members": [{"member": "Hf(NMe₂)₄ [tetrakis(dimethylamido)hafnium]", "r²SCAN+rVV10": -3.89, "rev-vdW-DF2": -3.15, "optB88-vdW": -3.08}, {"member": "HfCl₄ [hafnium tetrachloride]", "r²SCAN+rVV10": -1.15, "rev-vdW-DF2": -0.79, "optB88-vdW": -0.77}, {"member": "Mo(CO)₆ [hexacarbonylmolybdenum]", "note": "The face has rearranged under the bound molecule, in that 1 of its Si–Si bonds parted. The binding includes that, and no barrier to it was searched for. The bound molecule has a bond far longer than in the gas (Mo–C, by 24%), so it's only loosely called whole.", "r²SCAN+rVV10": -0.99, "rev-vdW-DF2": -0.45, "optB88-vdW": -0.25}, {"member": "MoCl₅ [molybdenum pentachloride]", "note": "The search for poses also met a reacted state (MoCl₅ → MoCl₃* + Cl* + Cl*) at about -4.9 eV in r²SCAN+rVV10, below the bound molecule and every product on the surface that is given. No path to it is given, so the molecule may be held more firmly than these values and rates suggest.", "r²SCAN+rVV10": -3.38, "rev-vdW-DF2": -2.43, "optB88-vdW": -2.33}, {"member": "MoOCl₄ [tetrachlorooxomolybdenum]", "note": "The bound molecule has a bond far longer than in the gas (Mo–Cl, by 22%), so it's only loosely called whole. The search for poses also met a reacted state (MoOCl₄ → MoOCl₂* + Cl* + Cl*) at about -4.3 eV in r²SCAN+rVV10, below the bound molecule and every product on the surface that is given. No path to it is given, so the molecule may be held more firmly than these values and rates suggest.", "r²SCAN+rVV10": -3.3, "rev-vdW-DF2": -2.3, "optB88-vdW": -2.24}, {"member": "MoO₂Cl₂ [dichlorodioxomolybdenum]", "note": "The bound molecule has a bond far longer than in the gas (Mo–Cl, by 24%), so it's only loosely called whole.", "r²SCAN+rVV10": -3.43, "rev-vdW-DF2": -2.77, "optB88-vdW": -2.69}, {"member": "RuO₄ [ruthenium tetroxide]", "note": "One of its paths starts from a minimum at about -7.3 eV in r²SCAN+rVV10, which lies below the bound molecule but wasn't counted as whole. A molecule that settles there is held more firmly, and may face higher barriers, than is given.", "r²SCAN+rVV10": -5.99, "rev-vdW-DF2": -4.97, "optB88-vdW": -5.12}]}, {"quantity": "the energy of the fastest reaction's top, from the reactants, in eV", "methods_and_checks": ["Plane-wave PAW DFT on slabs in the DFT code. Learned potentials proposed the structures, r²SCAN+rVV10 converged them, and any other method is a single point on those. Energies have no zero-point terms. The fastest of the searched reactions is taken for each member, by transition-state theory at 250 °C and 10 Pa, so its sort can change along the series. No rate can exceed the gas's collisions with a site. A star marks what is bound to the surface, and an amorphous face is one small patch, whose sites may not be typical. A product can fall back until its by-product leaves, or until a further step uses it up, which is assumed to take a second. An H atom that splits off an arriving molecule on a metal is assumed not to return. This method's transition states missed our check against measurements: r²SCAN+rVV10 put 18 of 19, mostly of small molecules on silicon and metals, lower against the gas than experiments do, and was off by 0.38 eV on average (76% of their mean size, or 3.7 decades in a rate at 250 °C), and rev-vdW-DF2 by 0.30 eV (59%). A second check judged r²SCAN+rVV10's mean errors by pass marks that we fixed beforehand. Its measurements are mostly of small molecules, and its desorptions mostly of weakly bound ones, near 200 K. The 55 free-energy barriers to desorption from metals were 22% off, mostly too high, which passes, but is no better than guessing one value for all (rev-vdW-DF2 was 30% off, mostly too low, and misses). Without Au and Ag r²SCAN+rVV10's error is 32%, which would miss. The 31 on bare oxides and graphite were 18% off, which passes (rev-vdW-DF2 was 29% off, and misses). The 20 prefactors of desorption were 1.5 decades off, mostly too high, which only just passes, but is no better than guessing one value for all. The 16 free-energy barriers to a first reaction on metals were 26% off, mostly too low, which misses (rev-vdW-DF2 was 26% off, mostly too low, and misses). The 14 free-energy barriers to a layer's decomposition on metals were 51% off, mostly too high, which misses, and is no better than guessing one value for all (rev-vdW-DF2 was 50% off, and misses). The worst was four times too high, in a perfect layer that left its fragments no free site, and 3 more layers gave no value. The 10 chances that a precursor reacts at a collision were 4.2 decades off, too high in 8, which misses, and is no better than guessing one value for all (rev-vdW-DF2 was 4.0 decades off, too high in 8, and misses). About half of those references are our estimates from the dose that saturates a face, whereas the calculation is for its best site. The 12 chances that H₂ or CH₄ reacts at a collision with a metal were 1.6 decades off, too high in 12, which passes (rev-vdW-DF2 was 1.0 decades off, too high in 10, and passes). The 43 full layers' densities were 27% off, which misses. On metals the outcome was right for 42 of 43 molecules that react on heating, and 18 of 27 that leave whole, which misses. Another 5 of its slowest cases hadn't ended. No rate was checked for a precursor of Mo, Ru or Hf, on a native oxide, or for any precursor on a layer. These are calculated steps on ideal slabs, and no forecast of whether or where a film grows, even where the methods agree. A rule that we built on such steps called 22 of 50 published cases of selective deposition rightly (44%), where always saying “no selectivity” gets 25."], "members": [{"member": "Hf(NMe₂)₄ [tetrakis(dimethylamido)hafnium]", "note": "Hf(NMe₂)₄ → C₈H₂₃HfN₄* + H*, by C–H scission. Another reaction is quicker, but mostly turns back (Hf(NMe₂)₄ → Hf(NMe₂)₃* + NMe₂*).", "r²SCAN+rVV10": -2.61, "rev-vdW-DF2": -1.92, "optB88-vdW": -1.78}, {"member": "HfCl₄ [hafnium tetrachloride]", "note": "HfCl₄ → HfCl₃* + Cl*. Its top has no imaginary vibration among the atoms that were moved, so it's very flat, or needs more of the face to move. One of its bonds parts where no saddle was located, so its saddle is that of another stage.", "r²SCAN+rVV10": -1.09, "rev-vdW-DF2": -0.8, "optB88-vdW": -0.82}, {"member": "Mo(CO)₆ [hexacarbonylmolybdenum]", "note": "Mo(CO)₆ → Mo(CO)₅* + CO*. One of its bonds parts where no saddle was located, so its saddle is that of another stage. The face has rearranged under the bound molecule, in that 1 of its Si–Si bonds parted. The binding includes that, and no barrier to it was searched for. The bound molecule has a bond far longer than in the gas (Mo–C, by 24%), so it's only loosely called whole.", "r²SCAN+rVV10": -0.8, "rev-vdW-DF2": -0.29, "optB88-vdW": -0.07}, {"member": "MoCl₅ [molybdenum pentachloride]", "note": "MoCl₅ → MoCl₄* + Cl*. The search for poses also met a reacted state (MoCl₅ → MoCl₃* + Cl* + Cl*) at about -4.9 eV in r²SCAN+rVV10, below the bound molecule and every product on the surface that is given. No path to it is given, so the molecule may be held more firmly than these values and rates suggest.", "r²SCAN+rVV10": -3.26, "rev-vdW-DF2": -2.37, "optB88-vdW": -2.28}, {"member": "MoOCl₄ [tetrachlorooxomolybdenum]", "note": "MoOCl₄ → MoOCl₃* + Cl*. Another proposed path, which might be lower, came to nothing in DFT. The bound molecule has a bond far longer than in the gas (Mo–Cl, by 22%), so it's only loosely called whole. The search for poses also met a reacted state (MoOCl₄ → MoOCl₂* + Cl* + Cl*) at about -4.3 eV in r²SCAN+rVV10, below the bound molecule and every product on the surface that is given. No path to it is given, so the molecule may be held more firmly than these values and rates suggest.", "r²SCAN+rVV10": -3.13, "rev-vdW-DF2": -2.22, "optB88-vdW": -2.23}, {"member": "MoO₂Cl₂ [dichlorodioxomolybdenum]", "note": "MoO₂Cl₂ → MoO₂Cl* + Cl*. One of its bonds parts where no saddle was located, so its saddle is that of another stage. The bound molecule has a bond far longer than in the gas (Mo–Cl, by 24%), so it's only loosely called whole.", "r²SCAN+rVV10": -3.29, "rev-vdW-DF2": -2.55, "optB88-vdW": -2.44}, {"member": "RuO₄ [ruthenium tetroxide]", "note": "RuO₄ → RuO₃* + O*, with further changes of bonds. One of its bonds parts where no saddle was located, so its saddle is that of another stage. Bonds other than its own changed too, and the energies include that. One of its paths starts from a minimum at about -7.3 eV in r²SCAN+rVV10, which lies below the bound molecule but wasn't counted as whole. A molecule that settles there is held more firmly, and may face higher barriers, than is given.", "r²SCAN+rVV10": -6.91, "rev-vdW-DF2": -5.82, "optB88-vdW": -5.92}]}, {"quantity": "the fastest reaction's barrier from the bound molecule, in eV", "methods_and_checks": ["Plane-wave PAW DFT on slabs in the DFT code. Learned potentials proposed the structures, r²SCAN+rVV10 converged them, and any other method is a single point on those. Energies have no zero-point terms. The fastest of the searched reactions is taken for each member, by transition-state theory at 250 °C and 10 Pa, so its sort can change along the series. No rate can exceed the gas's collisions with a site. A star marks what is bound to the surface, and an amorphous face is one small patch, whose sites may not be typical. A product can fall back until its by-product leaves, or until a further step uses it up, which is assumed to take a second. An H atom that splits off an arriving molecule on a metal is assumed not to return. This method's transition states missed our check against measurements: r²SCAN+rVV10 put 18 of 19, mostly of small molecules on silicon and metals, lower against the gas than experiments do, and was off by 0.38 eV on average (76% of their mean size, or 3.7 decades in a rate at 250 °C), and rev-vdW-DF2 by 0.30 eV (59%). A second check judged r²SCAN+rVV10's mean errors by pass marks that we fixed beforehand. Its measurements are mostly of small molecules, and its desorptions mostly of weakly bound ones, near 200 K. The 55 free-energy barriers to desorption from metals were 22% off, mostly too high, which passes, but is no better than guessing one value for all (rev-vdW-DF2 was 30% off, mostly too low, and misses). Without Au and Ag r²SCAN+rVV10's error is 32%, which would miss. The 31 on bare oxides and graphite were 18% off, which passes (rev-vdW-DF2 was 29% off, and misses). The 20 prefactors of desorption were 1.5 decades off, mostly too high, which only just passes, but is no better than guessing one value for all. The 16 free-energy barriers to a first reaction on metals were 26% off, mostly too low, which misses (rev-vdW-DF2 was 26% off, mostly too low, and misses). The 14 free-energy barriers to a layer's decomposition on metals were 51% off, mostly too high, which misses, and is no better than guessing one value for all (rev-vdW-DF2 was 50% off, and misses). The worst was four times too high, in a perfect layer that left its fragments no free site, and 3 more layers gave no value. The 10 chances that a precursor reacts at a collision were 4.2 decades off, too high in 8, which misses, and is no better than guessing one value for all (rev-vdW-DF2 was 4.0 decades off, too high in 8, and misses). About half of those references are our estimates from the dose that saturates a face, whereas the calculation is for its best site. The 12 chances that H₂ or CH₄ reacts at a collision with a metal were 1.6 decades off, too high in 12, which passes (rev-vdW-DF2 was 1.0 decades off, too high in 10, and passes). The 43 full layers' densities were 27% off, which misses. On metals the outcome was right for 42 of 43 molecules that react on heating, and 18 of 27 that leave whole, which misses. Another 5 of its slowest cases hadn't ended. No rate was checked for a precursor of Mo, Ru or Hf, on a native oxide, or for any precursor on a layer. These are calculated steps on ideal slabs, and no forecast of whether or where a film grows, even where the methods agree. A rule that we built on such steps called 22 of 50 published cases of selective deposition rightly (44%), where always saying “no selectivity” gets 25."], "members": [{"member": "Hf(NMe₂)₄ [tetrakis(dimethylamido)hafnium]", "note": "Hf(NMe₂)₄ → C₈H₂₃HfN₄* + H*, by C–H scission. Another reaction is quicker, but mostly turns back (Hf(NMe₂)₄ → Hf(NMe₂)₃* + NMe₂*).", "r²SCAN+rVV10": 1.28, "rev-vdW-DF2": 1.23, "optB88-vdW": 1.29}, {"member": "HfCl₄ [hafnium tetrachloride]", "note": "HfCl₄ → HfCl₃* + Cl*. Its top has no imaginary vibration among the atoms that were moved, so it's very flat, or needs more of the face to move. One of its bonds parts where no saddle was located, so its saddle is that of another stage.", "r²SCAN+rVV10": 0.06, "rev-vdW-DF2": -0.01, "optB88-vdW": -0.06}, {"member": "Mo(CO)₆ [hexacarbonylmolybdenum]", "note": "Mo(CO)₆ → Mo(CO)₅* + CO*. One of its bonds parts where no saddle was located, so its saddle is that of another stage. The face has rearranged under the bound molecule, in that 1 of its Si–Si bonds parted. The binding includes that, and no barrier to it was searched for. The bound molecule has a bond far longer than in the gas (Mo–C, by 24%), so it's only loosely called whole.", "r²SCAN+rVV10": 0.19, "rev-vdW-DF2": 0.15, "optB88-vdW": 0.19}, {"member": "MoCl₅ [molybdenum pentachloride]", "note": "MoCl₅ → MoCl₄* + Cl*. The search for poses also met a reacted state (MoCl₅ → MoCl₃* + Cl* + Cl*) at about -4.9 eV in r²SCAN+rVV10, below the bound molecule and every product on the surface that is given. No path to it is given, so the molecule may be held more firmly than these values and rates suggest.", "r²SCAN+rVV10": 0.12, "rev-vdW-DF2": 0.06, "optB88-vdW": 0.05}, {"member": "MoOCl₄ [tetrachlorooxomolybdenum]", "note": "MoOCl₄ → MoOCl₃* + Cl*. Another proposed path, which might be lower, came to nothing in DFT. The bound molecule has a bond far longer than in the gas (Mo–Cl, by 22%), so it's only loosely called whole. The search for poses also met a reacted state (MoOCl₄ → MoOCl₂* + Cl* + Cl*) at about -4.3 eV in r²SCAN+rVV10, below the bound molecule and every product on the surface that is given. No path to it is given, so the molecule may be held more firmly than these values and rates suggest.", "r²SCAN+rVV10": 0.17, "rev-vdW-DF2": 0.09, "optB88-vdW": 0.02}, {"member": "MoO₂Cl₂ [dichlorodioxomolybdenum]", "note": "MoO₂Cl₂ → MoO₂Cl* + Cl*. One of its bonds parts where no saddle was located, so its saddle is that of another stage. The bound molecule has a bond far longer than in the gas (Mo–Cl, by 24%), so it's only loosely called whole.", "r²SCAN+rVV10": 0.15, "rev-vdW-DF2": 0.22, "optB88-vdW": 0.25}]}, {"quantity": "the fastest reaction's effective free-energy barrier G at 250 °C and 10 Pa, in eV, such that its rate for a site is (kT/h) exp(−G/kT)", "methods_and_checks": ["Plane-wave PAW DFT on slabs in the DFT code. Learned potentials proposed the structures, r²SCAN+rVV10 converged them, and any other method is a single point on those. Energies have no zero-point terms. The fastest of the searched reactions is taken for each member, by transition-state theory at 250 °C and 10 Pa, so its sort can change along the series. No rate can exceed the gas's collisions with a site. A star marks what is bound to the surface, and an amorphous face is one small patch, whose sites may not be typical. A product can fall back until its by-product leaves, or until a further step uses it up, which is assumed to take a second. An H atom that splits off an arriving molecule on a metal is assumed not to return. This method's transition states missed our check against measurements: r²SCAN+rVV10 put 18 of 19, mostly of small molecules on silicon and metals, lower against the gas than experiments do, and was off by 0.38 eV on average (76% of their mean size, or 3.7 decades in a rate at 250 °C), and rev-vdW-DF2 by 0.30 eV (59%). A second check judged r²SCAN+rVV10's mean errors by pass marks that we fixed beforehand. Its measurements are mostly of small molecules, and its desorptions mostly of weakly bound ones, near 200 K. The 55 free-energy barriers to desorption from metals were 22% off, mostly too high, which passes, but is no better than guessing one value for all (rev-vdW-DF2 was 30% off, mostly too low, and misses). Without Au and Ag r²SCAN+rVV10's error is 32%, which would miss. The 31 on bare oxides and graphite were 18% off, which passes (rev-vdW-DF2 was 29% off, and misses). The 20 prefactors of desorption were 1.5 decades off, mostly too high, which only just passes, but is no better than guessing one value for all. The 16 free-energy barriers to a first reaction on metals were 26% off, mostly too low, which misses (rev-vdW-DF2 was 26% off, mostly too low, and misses). The 14 free-energy barriers to a layer's decomposition on metals were 51% off, mostly too high, which misses, and is no better than guessing one value for all (rev-vdW-DF2 was 50% off, and misses). The worst was four times too high, in a perfect layer that left its fragments no free site, and 3 more layers gave no value. The 10 chances that a precursor reacts at a collision were 4.2 decades off, too high in 8, which misses, and is no better than guessing one value for all (rev-vdW-DF2 was 4.0 decades off, too high in 8, and misses). About half of those references are our estimates from the dose that saturates a face, whereas the calculation is for its best site. The 12 chances that H₂ or CH₄ reacts at a collision with a metal were 1.6 decades off, too high in 12, which passes (rev-vdW-DF2 was 1.0 decades off, too high in 10, and passes). The 43 full layers' densities were 27% off, which misses. On metals the outcome was right for 42 of 43 molecules that react on heating, and 18 of 27 that leave whole, which misses. Another 5 of its slowest cases hadn't ended. No rate was checked for a precursor of Mo, Ru or Hf, on a native oxide, or for any precursor on a layer. These are calculated steps on ideal slabs, and no forecast of whether or where a film grows, even where the methods agree. A rule that we built on such steps called 22 of 50 published cases of selective deposition rightly (44%), where always saying “no selectivity” gets 25."], "members": [{"member": "Hf(NMe₂)₄ [tetrakis(dimethylamido)hafnium]", "note": "Hf(NMe₂)₄ → C₈H₂₃HfN₄* + H*, by C–H scission. Another reaction is quicker, but mostly turns back (Hf(NMe₂)₄ → Hf(NMe₂)₃* + NMe₂*). No value is given, since a reaction is crossed far faster than any lasts, so that the rate would rest on what happens next. Even unreacted, the molecule stays bound for over a second."}, {"member": "HfCl₄ [hafnium tetrachloride]", "note": "HfCl₄ → HfCl₃* + Cl*. Its top has no imaginary vibration among the atoms that were moved, so it's very flat, or needs more of the face to move. One of its bonds parts where no saddle was located, so its saddle is that of another stage. No value is given, since a reaction is crossed far faster than any lasts, so that the rate would rest on what happens next."}, {"member": "Mo(CO)₆ [hexacarbonylmolybdenum]", "note": "Mo(CO)₆ → Mo(CO)₅* + CO*. One of its bonds parts where no saddle was located, so its saddle is that of another stage. In r²SCAN+rVV10 that rate is 10^3.5 s⁻¹. The face has rearranged under the bound molecule, in that 1 of its Si–Si bonds parted. The binding includes that, and no barrier to it was searched for. The bound molecule has a bond far longer than in the gas (Mo–C, by 24%), so it's only loosely called whole.", "r²SCAN+rVV10": 0.99, "rev-vdW-DF2": 1.48, "optB88-vdW": 1.7}, {"member": "MoCl₅ [molybdenum pentachloride]", "note": "MoCl₅ → MoCl₄* + Cl*. No value is given, since a reaction is crossed far faster than any lasts, so that the rate would rest on what happens next. Even unreacted, the molecule stays bound for over a second. The search for poses also met a reacted state (MoCl₅ → MoCl₃* + Cl* + Cl*) at about -4.9 eV in r²SCAN+rVV10, below the bound molecule and every product on the surface that is given. No path to it is given, so the molecule may be held more firmly than these values and rates suggest."}, {"member": "MoOCl₄ [tetrachlorooxomolybdenum]", "note": "MoOCl₄ → MoOCl₃* + Cl*. Another proposed path, which might be lower, came to nothing in DFT. In r²SCAN+rVV10 that rate is 10^4.1 s⁻¹. Even unreacted, the molecule stays bound for over a second. The bound molecule has a bond far longer than in the gas (Mo–Cl, by 22%), so it's only loosely called whole. The search for poses also met a reacted state (MoOCl₄ → MoOCl₂* + Cl* + Cl*) at about -4.3 eV in r²SCAN+rVV10, below the bound molecule and every product on the surface that is given. No path to it is given, so the molecule may be held more firmly than these values and rates suggest.", "r²SCAN+rVV10": 0.93, "rev-vdW-DF2": 0.92, "optB88-vdW": 0.92}, {"member": "MoO₂Cl₂ [dichlorodioxomolybdenum]", "note": "MoO₂Cl₂ → MoO₂Cl* + Cl*. One of its bonds parts where no saddle was located, so its saddle is that of another stage. No value is given, since a reaction is crossed far faster than any lasts, so that the rate would rest on what happens next. Even unreacted, the molecule stays bound for over a second. The bound molecule has a bond far longer than in the gas (Mo–Cl, by 24%), so it's only loosely called whole."}, {"member": "RuO₄ [ruthenium tetroxide]", "note": "RuO₄ → RuO₃* + O*, with further changes of bonds. One of its bonds parts where no saddle was located, so its saddle is that of another stage. Bonds other than its own changed too, and the energies include that. In r²SCAN+rVV10 that rate is 10^4.3 s⁻¹. Even unreacted, the molecule stays bound for over a second. One of its paths starts from a minimum at about -7.3 eV in r²SCAN+rVV10, which lies below the bound molecule but wasn't counted as whole. A molecule that settles there is held more firmly, and may face higher barriers, than is given.", "r²SCAN+rVV10": 0.91, "rev-vdW-DF2": 0.91, "optB88-vdW": 0.91}]}]}